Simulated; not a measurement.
{"formula": "RbSeBr3", "space_group": "P1", "property": "effective masses", "method": {"name": "r²SCAN+rVV10 without spin–orbit coupling or phonons, as the bare bands' conductivity masses, averaged over each edge's carriers at 300 K", "program": "The DFT code and BoltzTraP2 26.3.1", "known_error": "We have no test on bands as narrow as its holes', whose masses depend strongly on the functional, and whose real carriers often hop as small polarons, while in our tests the electrons' masses of 12 semiconductors were 8% off HSE06's."}, "notes": ["A carrier's mass is the harmonic mean over directions.", "The distance to the next band is the least at one k-point, among the states within 0.1 eV of the edge.", "Coordinates of k are in the reciprocal axes of the conventional cell.", "The remaining notes are on the crystal's structure and ground state.", "The gap of a halide in r²SCAN+rVV10 is typically 25 to 35% too narrow, by our tests."], "caution": "Some of these results are doubtful; see the notes after them.", "values": {"electron_mass_mₑ": 0.91, "electron_masses_by_direction_mₑ": {"at 4° from b": 0.36, "at 16° from c": 2.5, "at 6° from the normal to the bc plane": 9.8}, "electron_density_of_states_mass_mₑ": 3.6, "effective_density_of_conduction_states_at_300_K_per_cm3": 1.7e+20, "conduction_bottom_at": "near k = (0.37, −0.49, 0.35)", "distance_to_the_next_conduction_band_eV": 0.44, "hole_mass_mₑ": 5.5, "hole_masses_by_direction_mₑ": {"at 13° from [110]": 3.2, "at 7° from [101]": 5.5, "at 6° from [011]": 20}, "hole_density_of_states_mass_mₑ": 6.5, "effective_density_of_valence_states_at_300_K_per_cm3": 4.2e+20, "valence_top_at": "zone-boundary point k = (0.5, 0, 0)", "distance_to_the_next_valence_band_eV": 0.12}, "structure": {"cell": {"a": 7.381, "b": 8.139, "c": 7.606, "alpha": 108.16, "beta": 109.83, "gamma": 114}, "sites": [["Rb", "1a", 0, 0, 0], ["Rb", "1a", 0.0755, 0.5759, 0.5234], ["Se", "1a", 0.5418, 0.3009, 0.8018], ["Se", "1a", 0.5439, 0.2173, 0.4517], ["Br", "1a", 0.0891, 0.0401, 0.5783], ["Br", "1a", 0.5148, 0.5968, 0.9279], ["Br", "1a", 0.5246, 0.5028, 0.4074], ["Br", "1a", 0.5554, 0.0455, 0.0907], ["Br", "1a", 0.5652, 0.9598, 0.5876], ["Br", "1a", 0.9988, 0.554, 1.0314]], "relaxed_in": "r²SCAN+rVV10", "starting_structure": "a calculated one from the Alexandria database"}, "ground_state": {"method": "r²SCAN+rVV10", "program": "dft", "energy_above_hull_meV_per_atom": 80, "magnetic_order": "none"}, "notes_on_the_results": {"notes": ["The conduction band comes within 0.02 eV of its bottom at a point near k = (0.08, 0.5, −0.29) too.", "HSE06 puts the conduction bottom at zone-boundary point k = (−0.5, 0.5, 0.5), so the electrons' masses may differ from these.", "HSE06 puts the valence top near k = (0, 0.58, −0.33), so the holes' masses may differ from these.", "The remaining notes are on the crystal's structure and ground state.", "The crystal's relaxation moved far from the starting structure."]}, "run_times": {"this_property": ["r²SCAN+rVV10 single point with band energies, 5 runs (10 atoms, 36 k-points): from 11 s (bands at 92 k-points) to 65 s (bands at 284 k-points) on 16 vCPUs, summing to 2.4 min.", "r²SCAN+rVV10 single point with band energies (10 atoms, 36 k-points, bands at 1 k-point): 19 s on 4 vCPUs (Intel Xeon).", "BoltzTraP2, band interpolation and Boltzmann transport (10 atoms, 3 bands, 601 irreducible k-points): 8 s on 4 vCPUs (AMD EPYC).", "Together these used 40 vCPU-minutes."]}}